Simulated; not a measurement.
{"formula": "KLa2NbO6", "space_group": "C2/m", "property": "infrared spectrum", "method": {"name": "r²SCAN, from the harmonic vibrations at Γ and the Born charges", "program": "dft", "known_error": "In our tests of r²SCAN on 200 measured infrared and Raman lines of 41 crystals, half of the frequencies were within 1.6% and nine in ten within 7%, soft ones worst, but no intensity was compared with a measurement."}, "notes": ["By symmetry, the optical modes are 17Ag + 13Bg, seen in Raman spectra alone; and 11Au + 16Bu, seen in infrared spectra alone.", "Only a few kinds of bond are examined in naming a mode's motion, so it may also stretch others.", "The lines are at their harmonic, transverse frequencies. Stability away from Γ wasn't calculated. Intensities are areas, averaged over directions and for a mole of the formula as it's written. A relative one has the largest as 100, and is null where symmetry forbids the line. Brackets give the direction of the field that is absorbed. Only the main shares of the kinetic energy are given.", "The remaining notes are on the crystal's structure and ground state.", "In a wide-gap oxide of Ti, V, Nb, Ta, Mo or W, the gap in r²SCAN is typically 0 to 15% below the measured edge of absorption, by our tests."], "caution": "Some of these results are doubtful; see the notes after them.", "values": {"infrared_active_lines": 27, "strongest_line_cm-1": 280, "its_intensity_km_per_mol": 872, "total_intensity_km_per_mol": 8689, "highest_polar_longitudinal_frequency_cm-1": 839, "lines": [{"frequency_cm-1": 94, "symmetry": "Bg", "relative_intensity": null, "raman_active": true, "kinetic_energy": "Nb 38%, La 30%, O 20%"}, {"frequency_cm-1": 95, "symmetry": "Ag", "relative_intensity": null, "raman_active": true, "kinetic_energy": "La 65%, Nb 24%"}, {"frequency_cm-1": 110, "symmetry": "Bg", "relative_intensity": null, "raman_active": true, "kinetic_energy": "La 68%, K 27%"}, {"frequency_cm-1": 110, "symmetry": "Bu (⊥ b)", "relative_intensity": 0, "raman_active": false, "kinetic_energy": "K 48%, La 41%"}, {"frequency_cm-1": 111, "symmetry": "Ag", "relative_intensity": null, "raman_active": true, "kinetic_energy": "K 56%, La 37%"}, {"frequency_cm-1": 117, "symmetry": "Ag", "relative_intensity": null, "raman_active": true, "kinetic_energy": "La 70%, K 23%"}, {"frequency_cm-1": 123, "symmetry": "Au (∥ b)", "relative_intensity": 4, "raman_active": false, "kinetic_energy": "La 31%, O 30%, K 23%"}, {"frequency_cm-1": 126, "symmetry": "Bu (⊥ b)", "relative_intensity": 10, "raman_active": false, "kinetic_energy": "K 52%, La 34%"}, {"frequency_cm-1": 133, "symmetry": "Bu (⊥ b)", "relative_intensity": 2, "raman_active": false, "kinetic_energy": "La 71%, K 25%"}, {"frequency_cm-1": 134, "symmetry": "Bg", "relative_intensity": null, "raman_active": true, "kinetic_energy": "La 49%, K 47%"}, {"frequency_cm-1": 137, "symmetry": "Au (∥ b)", "relative_intensity": 13, "raman_active": false, "kinetic_energy": "K 56%, O 38%"}, {"frequency_cm-1": 138, "symmetry": "Ag", "relative_intensity": null, "raman_active": true, "kinetic_energy": "La 73%, K 18%"}, {"frequency_cm-1": 140, "symmetry": "Bu (⊥ b)", "relative_intensity": 13, "raman_active": false, "kinetic_energy": "La 49%, K 31%"}, {"frequency_cm-1": 154, "symmetry": "Bg", "relative_intensity": null, "raman_active": true, "kinetic_energy": "O 46%, La 33%"}, {"frequency_cm-1": 155, "symmetry": "Au (∥ b)", "relative_intensity": 0, "raman_active": false, "kinetic_energy": "La 64%, O 32%"}, {"frequency_cm-1": 166, "symmetry": "Ag", "relative_intensity": null, "raman_active": true, "kinetic_energy": "La 38%, K 29%, O 17%"}, {"frequency_cm-1": 170, "symmetry": "Ag", "relative_intensity": null, "raman_active": true, "kinetic_energy": "Nb 51%, O 23%, La 15%", "motion": "shifts NbO₅ groups"}, {"frequency_cm-1": 178, "symmetry": "Bu (⊥ b)", "relative_intensity": 20, "raman_active": false, "kinetic_energy": "La 43%, O 25%, Nb 23%"}, {"frequency_cm-1": 185, "symmetry": "Ag", "relative_intensity": null, "raman_active": true, "kinetic_energy": "La 43%, O 24%, K 17%"}, {"frequency_cm-1": 186, "symmetry": "Bu (⊥ b)", "relative_intensity": 59, "raman_active": false, "kinetic_energy": "La 36%, Nb 28%, O 26%"}, {"frequency_cm-1": 191, "symmetry": "Au (∥ b)", "relative_intensity": 32, "raman_active": false, "kinetic_energy": "O 53%, La 33%", "motion": "stretches La–O"}, {"frequency_cm-1": 192, "symmetry": "Bg", "relative_intensity": null, "raman_active": true, "kinetic_energy": "O 97%", "motion": "turns NbO₅ groups"}, {"frequency_cm-1": 209, "symmetry": "Bg", "relative_intensity": null, "raman_active": true, "kinetic_energy": "O 84%", "motion": "turns NbO₅ groups"}, {"frequency_cm-1": 215, "symmetry": "Au (∥ b)", "relative_intensity": 0, "raman_active": false, "kinetic_energy": "O 97%", "motion": "bends NbO₅ groups"}, {"frequency_cm-1": 216, "symmetry": "Bg", "relative_intensity": null, "raman_active": true, "kinetic_energy": "O 95%", "motion": "bends NbO₅ groups"}, {"frequency_cm-1": 218, "symmetry": "Ag", "relative_intensity": null, "raman_active": true, "kinetic_energy": "La 43%, K 33%"}, {"frequency_cm-1": 229, "symmetry": "Au (∥ b)", "relative_intensity": 0, "raman_active": false, "kinetic_energy": "O 90%", "motion": "turns NbO₅ groups"}, {"frequency_cm-1": 230, "symmetry": "Bu (⊥ b)", "relative_intensity": 27, "raman_active": false, "kinetic_energy": "O 81%", "motion": "turns NbO₅ groups"}, {"frequency_cm-1": 270, "symmetry": "Ag", "relative_intensity": null, "raman_active": true, "kinetic_energy": "O 80%", "motion": "turns NbO₅ groups"}, {"frequency_cm-1": 280, "symmetry": "Au (∥ b)", "relative_intensity": 100, "raman_active": false, "kinetic_energy": "O 89%", "motion": "stretches La–O"}, {"frequency_cm-1": 302, "symmetry": "Bg", "relative_intensity": null, "raman_active": true, "kinetic_energy": "O 97%", "motion": "bends NbO₅ groups"}, {"frequency_cm-1": 303, "symmetry": "Bu (⊥ b)", "relative_intensity": 98, "raman_active": false, "kinetic_energy": "O 86%", "motion": "stretches La–O"}, {"frequency_cm-1": 313, "symmetry": "Au (∥ b)", "relative_intensity": 14, "raman_active": false, "kinetic_energy": "O 99%", "motion": "bends NbO₅ groups"}, {"frequency_cm-1": 318, "symmetry": "Bg", "relative_intensity": null, "raman_active": true, "kinetic_energy": "O 99%", "motion": "stretches La–O"}, {"frequency_cm-1": 327, "symmetry": "Bu (⊥ b)", "relative_intensity": 40, "raman_active": false, "kinetic_energy": "O 88%", "motion": "bends NbO₅ groups"}, {"frequency_cm-1": 344, "symmetry": "Ag", "relative_intensity": null, "raman_active": true, "kinetic_energy": "O 97%", "motion": "bends NbO₅ groups"}, {"frequency_cm-1": 353, "symmetry": "Au (∥ b)", "relative_intensity": 86, "raman_active": false, "kinetic_energy": "O 67%, Nb 32%", "motion": "bends NbO₅ groups"}, {"frequency_cm-1": 362, "symmetry": "Bg", "relative_intensity": null, "raman_active": true, "kinetic_energy": "O 78%, Nb 20%", "motion": "bends NbO₅ groups"}, {"frequency_cm-1": 370, "symmetry": "Bu (⊥ b)", "relative_intensity": 68, "raman_active": false, "kinetic_energy": "O 77%, Nb 22%", "motion": "bends NbO₅ groups"}, {"frequency_cm-1": 372, "symmetry": "Ag", "relative_intensity": null, "raman_active": true, "kinetic_energy": "O 81%, Nb 17%", "motion": "bends NbO₅ groups"}, {"frequency_cm-1": 374, "symmetry": "Bg", "relative_intensity": null, "raman_active": true, "kinetic_energy": "O 88%", "motion": "stretches La–O"}, {"frequency_cm-1": 408, "symmetry": "Bu (⊥ b)", "relative_intensity": 19, "raman_active": false, "kinetic_energy": "O 90%", "motion": "bends NbO₅ groups"}, {"frequency_cm-1": 416, "symmetry": "Ag", "relative_intensity": null, "raman_active": true, "kinetic_energy": "O 92%", "motion": "bends NbO₅ groups"}, {"frequency_cm-1": 457, "symmetry": "Ag", "relative_intensity": null, "raman_active": true, "kinetic_energy": "O 100%", "motion": "bends NbO₅ groups"}, {"frequency_cm-1": 463, "symmetry": "Bu (⊥ b)", "relative_intensity": 73, "raman_active": false, "kinetic_energy": "O 95%", "motion": "stretches La–O"}, {"frequency_cm-1": 472, "symmetry": "Au (∥ b)", "relative_intensity": 6, "raman_active": false, "kinetic_energy": "O 99%", "motion": "stretches Nb–O antisymmetrically"}, {"frequency_cm-1": 487, "symmetry": "Bg", "relative_intensity": null, "raman_active": true, "kinetic_energy": "O 100%", "motion": "stretches Nb–O antisymmetrically"}, {"frequency_cm-1": 501, "symmetry": "Bu (⊥ b)", "relative_intensity": 44, "raman_active": false, "kinetic_energy": "O 97%", "motion": "bends NbO₅ groups"}, {"frequency_cm-1": 510, "symmetry": "Ag", "relative_intensity": null, "raman_active": true, "kinetic_energy": "O 96%", "motion": "stretches La–O"}, {"frequency_cm-1": 539, "symmetry": "Bg", "relative_intensity": null, "raman_active": true, "kinetic_energy": "O 87%", "motion": "stretches Nb–O antisymmetrically"}, {"frequency_cm-1": 541, "symmetry": "Au (∥ b)", "relative_intensity": 99, "raman_active": false, "kinetic_energy": "O 87%", "motion": "stretches Nb–O antisymmetrically"}, {"frequency_cm-1": 562, "symmetry": "Ag", "relative_intensity": null, "raman_active": true, "kinetic_energy": "O 86%", "motion": "stretches Nb–O antisymmetrically"}, {"frequency_cm-1": 568, "symmetry": "Bu (⊥ b)", "relative_intensity": 53, "raman_active": false, "kinetic_energy": "O 91%", "motion": "stretches Nb–O antisymmetrically"}, {"frequency_cm-1": 690, "symmetry": "Ag", "relative_intensity": null, "raman_active": true, "kinetic_energy": "O 84%, Nb 16%", "motion": "stretches Nb–O"}, {"frequency_cm-1": 697, "symmetry": "Bu (⊥ b)", "relative_intensity": 58, "raman_active": false, "kinetic_energy": "O 88%", "motion": "stretches Nb–O"}, {"frequency_cm-1": 786, "symmetry": "Ag", "relative_intensity": null, "raman_active": true, "kinetic_energy": "O 93%", "motion": "stretches Nb–O"}, {"frequency_cm-1": 794, "symmetry": "Bu (⊥ b)", "relative_intensity": 58, "raman_active": false, "kinetic_energy": "O 92%", "motion": "stretches Nb–O"}]}, "structure": {"cell": {"a": 12.763, "b": 5.788, "c": 8.9, "beta": 106.1}, "sites": [["K", "4i", 0.1149, 0, 0.4818], ["La", "4i", 0.1299, 0, 0.9279], ["La", "4i", 0.4105, 0, 0.7931], ["Nb", "4i", 0.3411, 0, 0.2973], ["O", "4g", 0, 0.2524, 0], ["O", "4i", 0.3224, 0, 0.4942], ["O", "8j", 0.0489, 0.2702, 0.7058], ["O", "8j", 0.2375, 0.2307, 0.1691]], "relaxed_in": "r²SCAN", "starting_structure": "a calculated one from the Materials Project"}, "ground_state": {"method": "r²SCAN", "program": "dft", "energy_above_hull_meV_per_atom": 0, "magnetic_order": "none"}, "notes_on_the_results": {"notes": ["The second strongest line, at 541 cm⁻¹, is 99% as strong as the strongest, so a small error could make them change places.", "The Born charges, as means over directions and each element's atoms, are 1.26 for K, 4.10 for La, 4.77 for Nb and −2.37 for O. A line's dipole needn't follow from the mean Born charges, since their principal values run from −4.12 to −0.96 for O."]}, "run_times": {"this_property": ["r²SCAN DFPT Γ-point phonons, permittivity and Born charges with their ground state (20 atoms, 30 k-points, further k-points of its own for the field's response): 36 s on 16 vCPUs (Intel Xeon)."]}}